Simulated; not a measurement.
{"formula": "InAl3N4", "space_group": "Cm", "property": "core-level shift in X-ray photoemission", "of": {"line": "In 3d", "reference": "indium, in space group 139"}, "method": {"name": "r²SCAN without spin–orbit coupling, with a core electron taken out of one atom in a supercell of 64 atoms, and the valence electrons relaxed (ΔSCF). Our own script subtracts the reference crystal's result", "program": "VASP 6.6.1, with our DFT code and pydefect 0.10.1 for a charged supercell's images", "known_error": "In our tests on 31 lines of mostly covalent crystals with a gap and no oxygen or halogen, it missed the measured shifts by 0.3 eV on average, usually too high, and by about 0.9 in diamond, AlN and ZnS, while in ionic oxides most shifts were about 1 eV too high."}, "notes": ["The hole leaves the supercell charged. The screening part includes a correction of +0.46 eV for its periodic images, with the electrons' permittivity of 4.7 to 5.0 that our DFT code gives in r²SCAN.", "Counted from the valence band's top, as the known error's measurements of such crystals are too, a shift tells as much of that top as of the atom's charge. Counted from the Fermi level, as most spectra are, the line would lie higher by up to that top's real distance from the conduction band. The top is r²SCAN's, whose error differs between kinds of state, so a small shift between two crystals with unlike tops may be the functional's.", "A positive shift is a higher binding energy than the reference's. The initial-state part is from the level's depth in the ground state, and the screening part is positive where the hole is screened less well than in the reference. Satellites, vibrations and surfaces are left out.", "The level's depth is from the crystal's own cell, and the screening part from two runs of the supercell with the same settings, with the hole and without. There the hole's atom is a species of its own, and the others may have softer PAW files.", "The reference was calculated at its measured structure.", "The remaining notes are on the crystal's structure and ground state.", "The gap in r²SCAN is typically 20 to 30% too narrow, by our tests."], "values": {"binding_energy_from_the_valence_band_top_eV": 442.81, "binding_energy_shift_eV": -1.09, "initial_state_part_eV": -2.4, "screening_part_eV": 1.31, "counted_from": "the valence band's top", "reference_counted_from": "the Fermi level"}, "structure": {"cell": {"a": 11.774, "b": 3.202, "c": 5.575, "beta": 117.84}, "sites": [["In", "2a", 0, 0, 0], ["Al", "2a", 0.2443, 0, 0.5813], ["Al", "2a", 0.4968, 0, 0.5036], ["Al", "2a", 0.7546, 0, 0.0932], ["N", "2a", 0.2037, 0, 0.2049], ["N", "2a", 0.4232, 0, 0.734], ["N", "2a", 0.6861, 0, 0.6944], ["N", "2a", 0.9375, 0, 0.2983]], "relaxed_in": "r²SCAN", "starting_structure": "an ordered model of a disordered alloy, made by putting other elements into a structure from the Materials Project or the Crystallography Open Database and relaxing it with the learned potential PET-OMat"}, "ground_state": {"method": "r²SCAN", "program": "our DFT code", "energy_above_hull_meV_per_atom": 85, "magnetic_order": "none"}, "run_times": {"this_property": ["Our DFT code, r²SCAN DFPT permittivity and Born charges with their ground state (8 atoms, 192 k-points, further k-points of its own for the field's response): 13 s on 16 vCPUs (AMD EPYC).", "pydefect, image-charge correction: 1 s on 4 vCPUs (Intel Xeon).", "Its runs, timed or not, include those on its reference."]}}